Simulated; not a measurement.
{"formula": "ScCo2", "space_group": "Fd-3m", "property": "relaxed structure and ground state", "method": {"name": "r²SCAN+D3", "program": "dft", "in_general": "The crystal is relaxed with density functional theory in a plane-wave PAW code, using r²SCAN+D3, with spin. That is r²SCAN, a meta-GGA functional, with the D3(BJ) correction for dispersion forces. DFT starts from a learned potential's guess (PET-MAD or PET-OMat) where that lies near the starting structure, and from the starting structure too where the guess goes far. A few collinear magnetic orders are tried wherever a moment survives, and the relaxation keeps the starting symmetry unless such an order lowers it. All this is at 0 K, for perfectly ordered crystals, without zero-point energy, spin–orbit coupling or a Hubbard U. D3 adds an attraction between pairs of atoms, whose strength goes by their elements and their numbers of neighbours. It is used with Becke–Johnson damping and without its three-body term. D4 has one, but its pair terms differ too, since they depend on charges and have other fitted numbers. In the binding between layers, chains or molecules, that difference outweighed the triples in about half of 38 crystals that we compared. For some elements the pairs' strength can change abruptly with the number of neighbours, which put steps of up to 75 meV per atom in the energies of their measured crystals as we scaled the cells. Such steps turned up with Cr, Mn, Fe, Co, Ni, Ge, Mo, Tc, Ru, Pd, In, Sn, W, Re, Tl and Pb, though seldom with some of them.", "caveats": ["In our tests, without D3, r²SCAN made most magnetic metals' net moments too large, a few by over half. A weak moment can be several times too large, and even a large one may not be real.", "r²SCAN puts the magnetic metals Cr, Fe and Co too low in energy beside many of their compounds, so one that has been made can seem unstable, most of all where that element is among its competing phases. In our tests, the formation energies of CoSb, Co₂P, Zr₂Co, HfCo₂, FeGe, FeSi and Cr₃Si lay about 0.1 to 0.2 eV per atom above measured ones, but those of Pt's alloys with Cr or Fe (CrPt₃, FePt, FePt₃ and Fe₃Pt) lay about as far below."]}, "notes": ["r²SCAN puts the magnetic metals Cr, Fe and Co too low in energy beside many of their compounds, so one that has been made can seem unstable, most of all where that element is among its competing phases. In our tests, the formation energies of CoSb, Co₂P, Zr₂Co, HfCo₂, FeGe, FeSi and Cr₃Si lay about 0.1 to 0.2 eV per atom above measured ones, but those of Pt's alloys with Cr or Fe (CrPt₃, FePt, FePt₃ and Fe₃Pt) lay about as far below.", "In our tests, without D3, r²SCAN made most magnetic metals' net moments too large, a few by over half. A weak moment can be several times too large, and even a large one may not be real.", "The dispersion term of r²SCAN+D3 can change abruptly with an atom's number of neighbours. As we scaled measured crystals' cells, this put steps of up to 15 meV per atom in the energies of some with Co. We didn't check this crystal or its elements' references for such a step. One could make its cell and energy wrong."], "structure": {"origin_choice": 2, "cell": {"a": 6.855}, "sites": [["Sc", "8a", 0.125, 0.125, 0.125], ["Co", "16d", 0.5, 0.5, 0.5]], "relaxed_in": "r²SCAN+D3", "starting_structure": "a measured one from the Crystallography Open Database", "before_relaxation": {"space_group": "Fd-3m", "origin_choice": 2, "cell": {"a": 6.89}, "sites": [["Sc", "8a", 0.125, 0.125, 0.125], ["Co", "16d", 0.5, 0.5, 0.5]]}}, "values": {"volume_Å3_per_atom": 13.42, "density_g_per_cm3": 6.71, "formation_energy_eV_per_atom": -0.292, "band_gap_eV": 0.0, "magnetic_order": "ferromagnetic", "net_spin_moment_μB_per_formula_unit": 2.06, "largest_atomic_spin_moment_μB": 1.5}, "measured": ["Measured at an unlisted temperature: a = 6.890 Å (Voprosy Teorii i Primeneniya Redkozem Metal., Akad. Nauk SSSR 1983, 153, 1964; COD 1524430). The relaxed volume is 1.5% smaller."], "notes_on_the_results": {"notes": ["Relaxed ScCo₂: space group Fd-3m, 6 atoms in the primitive cell, 13.42 Å³ per atom, 6.71 g/cm³", "Neighbours: Sc has 12 Co at 2.84 Å and 4 Sc at 2.97 Å. Co has 6 Co at 2.42 Å and 6 Sc at 2.84 Å [icosahedron].", "Formation energy: −0.292 eV per atom, from hcp Sc (space group P6_3/mmc, ferromagnetic in r²SCAN+D3, unlike the real metal; the moments lower it by about 40 meV per atom) and ferromagnetic fcc Co (space group Fm-3m; r²SCAN+D3 puts this form 24 meV per atom lower than hcp Co).", "Magnetism: ferromagnetic, with a net moment of 2.06 μB per formula unit (μ₀M = 0.596 T). The moments within atomic spheres, whose radii are about 0.4 of each atom's shortest bond and so grow with it, are Sc −0.42, Co 1.50 μB. The opposed moments on Sc are too small to count in the order's name, and over 0.5 μB they would make it ferrimagnetic.", "This is the lowest state found from seven collinear starts. On the structure relaxed from parallel spins, rougher runs with fewer k-points give the states these energies in meV per Co, by the share of Co–Co pairs that are opposed: parallel, 0; 1/4 at 2.42 Å and half at 4.20 Å, +89; 1/3 at 2.42 Å and 2/3 at 4.20 Å, +121; 2/3 at 2.42 Å and 2/3 at 4.20 Å (0.9 μB on Co), +171. With each relaxed and with the full k-points, the best other state lies 71 meV per Co higher. The list leaves out further states, from +211 up.", "Band gap (r²SCAN+D3): none, so it is a metal. The density of states at the Fermi level, averaged over about 0.1 eV, is 0.92 per eV per atom. Its spin polarisation is 61%, in favour of the minority spin."]}, "run_times": {"this_calculation": ["r²SCAN+D3 single point, 2 runs (6 atoms, spin-polarised): 4 s (5×5×5 k-mesh) and 6 s (432 k-points, light settings) on 4 vCPUs (Intel Xeon).", "r²SCAN+D3 relaxation (6 atoms, 8×8×8 k-mesh, spin-polarised, 5 steps): 9 s on 4 vCPUs (Intel Xeon).", "r²SCAN+D3 relaxation, 2 runs (spin-polarised, 7 steps): 8 s (6 atoms, 8×8×8 k-mesh) and 17 s (12 atoms, 256 k-points) on 16 vCPUs (AMD EPYC).", "r²SCAN+D3 single point, 8 runs: from 3 s (6 atoms, 432 k-points, light settings) to 27 s (12 atoms, 256 k-points, spin-polarised, light settings) on 4 vCPUs (Intel Xeon), summing to 1.7 min.", "r²SCAN+D3 single point (12 atoms, 578 k-points, spin-polarised): 13 s on 16 vCPUs (AMD EPYC).", "r²SCAN+D3 single point with band energies (6 atoms, 10×10×10 k-mesh, bands at 108 k-points, spin-polarised): 10 s on 4 vCPUs (AMD EPYC).", "s-dftd3, D3 dispersion energies at several volumes (6 atoms): 1 s on 4 vCPUs (AMD EPYC).", "Together these used 19 vCPU-minutes."]}}